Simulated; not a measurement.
{"material": "amorphous Sb₃₁Ge₂₂Se₄₇", "family": "selector and phase-change alloys", "design": {"base": "Se", "second": "Ge", "second_percent": 22, "third": "Sb", "third_percent": 31, "fourth": null, "fourth_percent": 0}, "nominal_atomic_percent": {"Ge": 22.0, "Sb": 31.0, "Se": 47.0}, "method": "One cell of this glass, which learned potentials quenched from the melt and DFT then relaxed. One cell's values scatter about the glass's. The melts were cooled under a load, which was chosen to bring six trial glasses near their measured densities. So fast a quench leaves more disorder than a real glass has, and the composition may really crystallise or unmix. VASP then calculated the cells in r²SCAN+rVV10 at one k-point, without spin. A cell counts as relaxed if no force is over 0.15 eV/Å. A learned potential proposes how the ions follow a strain or a field, and directions in which it slides are pinned. That can leave one cell's modulus a fifth too high. The moduli are Voigt's averages, an upper bound. Neighbours are counted within 0.4 Å of the sum of their covalent radii but not across four-membered rings, and their means are over the atoms. The mean bond length averages each kind of bond's median. The formation energy is from the elements' crystals and molecules, whose runs had their own cutoff and k-meshes, with no correction. The electrons' responses are plain r²SCAN's. The spectrum is of independent electrons on a finer mesh, with the empty bands raised by HSE06's shift. Tauc's line is fitted where α is 100,000 to 400,000 per cm. The index is at 1550 nm, from that spectrum alone. The index leaves out the defects' absorption, below the Tauc gap or under 0.25 eV in r²SCAN. A nearly gapless cell's index can be a fifth from the others'.", "check_against_measurements": {"summary": "Against measurements on chalcogenide films and glasses, this method's mean error, and its root-mean-square error in a change, were: density 3% low and 4% (32 cases, and 1 with no value); Young's modulus 14% low and 20% (32 cases); index 7% high and 11% (18 cases); dielectric constant κ 4% high and 24% (8 cases, and 2 with no value); Tauc gap 22% low and 29% (27 cases). Over amorphous materials of all sorts, they were 1% high and 2% for 50 bond lengths, and 1% high and 13% for 53 coordination numbers. Between like materials the Tauc gap did no better than predicting no change. There were too few cases to judge dielectric constant κ. No formation energy or thermal conductivity was compared.", "properties": {"density": {"bar": "met", "least_change_taken_as_resolved": "10%"}, "Young's modulus": {"bar": "missed, with an error in a change of 20%, against a bar of 13% and 44% for predicting no change", "least_change_taken_as_resolved": "22%"}, "refractive index": {"bar": "missed, with an error in a change of 11%, against a bar of 3.5% and 22% for predicting no change", "least_change_taken_as_resolved": "13%"}, "mean bond length": {"bar": "missed, with an error in a change of 2.7% among films, against a bar of 2% and 22% for predicting no change", "least_change_taken_as_resolved": "4%"}, "mean coordination number": {"bar": "missed, with an error in a change of 13% (15% among films), against a bar of 10% and 69% for predicting no change", "least_change_taken_as_resolved": "17%"}}, "failed": {"Tauc gap, between like materials": "an error in a change of 29%, against a bar of 9% and 24% for predicting no change"}}, "atoms_in_the_cell": {"Ge": 22, "Sb": 30, "Se": 46}, "density_g_per_cm3": 5.272, "youngs_modulus_gpa": 25.379, "mean_coordination": 2.878, "mean_bond_length_angstrom": 2.621, "formation_energy_ev_per_atom": -0.106, "bulk_modulus_gpa": 19.498, "shear_modulus_gpa": 9.89, "failures": [], "structure_from_the_learned_potential": {"cubic_cell_side_angstrom": 14.034, "positions_angstrom": {"Ge": [[0.949, 10.795, 6.412], [8.299, 12.888, 6.69], [2.616, 3.969, 1.237], [6.985, 13.664, 3.22], [11.052, 11.048, 3.529], [2.487, 5.632, 12.038], [7.744, 11.049, 11.891], [2.845, 7.394, 6.768], [1.099, 3.926, 4.378], [1.176, 12.629, 3.048], [11.612, 4.483, 3.507], [0.709, 10.18, 2.638], [4.831, 13.095, 10.747], [9.652, 1.716, 5.049], [3.876, 13.065, 5.412], [0.546, 1.168, 10.425], [2.839, 12.472, 12.149], [2.473, 9.43, 9.483], [5.396, 0.174, 0.388], [4.972, 10.259, 4.373], [9.724, 3.948, 10.358], [8.843, 10.792, 5.31]], "Sb": [[2.274, 8.559, 1.221], [5.587, 3.494, 10.973], [9.036, 2.698, 0.682], [6.742, 4.475, 0.021], [12.147, 11.186, 8.801], [6.573, 8.92, 0.519], [4.643, 3.981, 7.018], [12.89, 3.356, 7.464], [9.966, 13.207, 0.369], [1.278, 1.837, 2.619], [10.087, 12.317, 11.609], [10.993, 9.624, 12.2], [13.497, 4.906, 9.858], [4.932, 8.404, 12.214], [2.351, 9.749, 12.276], [10.351, 0.615, 9.072], [6.255, 2.111, 8.459], [12.197, 8.502, 0.815], [3.699, 5.357, 9.656], [13.396, 3.001, 12.02], [5.864, 7.233, 9.214], [9.725, 5.488, 5.087], [4.072, 0.238, 8.452], [5.057, 3.139, 4.315], [9.348, 7.882, 7.917], [6.701, 5.521, 2.816], [12.888, 13.42, 0.659], [8.812, 7.477, 3.221], [11.357, 4.497, 0.818], [0.315, 6.323, 0.957]], "Se": [[12.597, 13.01, 3.228], [3.209, 1.387, 4.922], [4.745, 8.472, 2.482], [3.212, 5.02, 3.784], [13.164, 2.029, 0.986], [13.459, 0.904, 8.319], [4.945, 2.775, 0.984], [2.79, 1.901, 9.99], [10.105, 10.708, 1.261], [4.407, 9.102, 7.951], [13.65, 5.762, 3.926], [4.044, 6.343, 13.704], [6.683, 0.334, 5.614], [7.954, 13.487, 9.007], [1.589, 11.48, 8.578], [6.401, 5.867, 7.005], [12.684, 9.04, 3.44], [0.511, 6.903, 12.367], [8.505, 8.742, 11.833], [9.674, 10.451, 8.404], [6.666, 11.46, 14.019], [10.609, 13.756, 6.547], [1.158, 7.688, 8.562], [1.191, 12.989, 5.492], [12.698, 10.216, 6.47], [2.976, 13.767, 0.069], [7.739, 8.693, 5.979], [9.68, 3.023, 8.153], [0.559, 13.027, 11.415], [12.008, 2.306, 4.345], [9.875, 6.704, 0.874], [10.329, 2.19, 11.772], [8.291, 3.395, 3.144], [12.635, 9.099, 10.253], [13.922, 10.551, 0.271], [6.325, 0.337, 12.073], [2.064, 9.181, 5.135], [7.235, 11.133, 3.478], [7.717, 5.129, 10.857], [1.996, 3.387, 12.699], [11.142, 5.833, 10.474], [11.328, 7.063, 6.472], [9.427, 13.95, 3.324], [5.954, 10.964, 10.313], [1.315, 3.944, 6.755], [3.936, 12.125, 3.093]]}}, "structure_relaxed_by_dft": {"cubic_cell_side_angstrom": 14.091, "positions_angstrom": {"Ge": [[0.895, 10.976, 6.449], [8.316, 12.781, 7.186], [2.833, 4.094, 1.632], [7.032, 13.603, 3.427], [10.971, 10.89, 3.386], [2.449, 5.59, 11.945], [7.677, 11.25, 11.848], [2.69, 7.239, 6.966], [1.241, 3.869, 4.528], [0.869, 12.324, 2.838], [11.763, 4.395, 3.576], [0.718, 9.828, 3.232], [4.728, 13.248, 10.72], [9.783, 1.657, 5.152], [3.742, 12.783, 5.142], [0.508, 1.189, 10.453], [2.713, 12.59, 12.071], [2.47, 9.549, 9.432], [5.18, 0.095, 0.448], [5.225, 9.936, 4.272], [9.635, 4.228, 10.489], [9.035, 11.041, 5.249]], "Sb": [[1.972, 8.713, 1.187], [5.673, 3.549, 11.026], [8.882, 2.81, 0.939], [6.899, 4.938, 0.362], [12.185, 11.46, 8.822], [6.869, 8.824, 0.156], [4.855, 3.908, 6.117], [12.931, 3.325, 7.511], [9.681, 13.34, 0.45], [1.532, 1.801, 2.772], [9.971, 12.606, 11.662], [11.044, 9.9, 12.232], [13.492, 4.995, 9.848], [4.936, 8.376, 12.054], [2.366, 9.861, 12.114], [10.306, 0.985, 9.336], [6.303, 2.279, 8.461], [12.322, 8.414, 0.678], [3.683, 5.154, 9.526], [13.415, 3.064, 11.977], [5.825, 7.127, 9.085], [9.963, 5.58, 5.187], [4.012, 0.453, 8.451], [6.049, 2.283, 3.915], [9.553, 7.941, 7.939], [6.668, 6.12, 3.085], [12.579, 13.493, 0.653], [9.136, 7.6, 3.288], [11.368, 4.3, 0.873], [0.333, 6.321, 0.804]], "Se": [[12.505, 12.836, 3.272], [3.56, 1.129, 4.42], [5.167, 8.244, 2.316], [3.324, 5.061, 4.063], [13.089, 1.878, 0.896], [13.533, 0.886, 8.322], [5.136, 3.061, 1.194], [2.811, 1.877, 10.291], [10.146, 10.781, 1.079], [4.322, 9.039, 7.879], [13.823, 5.644, 3.95], [4.04, 6.404, 13.555], [6.736, 0.201, 5.83], [7.776, 0.209, 9.371], [1.66, 11.653, 8.56], [6.337, 5.943, 6.661], [12.503, 8.855, 3.364], [0.515, 6.97, 12.29], [8.507, 8.966, 11.699], [9.748, 10.546, 8.561], [6.619, 11.422, 14.022], [10.574, 13.793, 6.978], [1.072, 7.772, 8.747], [1.174, 13.021, 5.284], [12.718, 10.402, 6.518], [2.865, 13.647, 0.096], [8.131, 8.812, 5.908], [9.64, 3.339, 8.254], [0.401, 13.102, 11.46], [12.143, 2.193, 4.38], [10.063, 6.68, 0.901], [9.877, 2.454, 11.979], [8.521, 3.462, 3.483], [12.736, 9.393, 10.345], [0.155, 10.439, 0.28], [6.099, 0.342, 12.277], [1.992, 9.207, 5.277], [7.355, 11.079, 3.427], [7.566, 5.404, 10.884], [1.805, 3.48, 12.924], [11.184, 6.008, 10.644], [11.623, 7.053, 6.626], [9.469, 13.857, 3.476], [5.943, 11.185, 10.211], [1.374, 3.783, 6.91], [3.894, 11.571, 2.947]]}}, "run_times": ["melt and quench on a learned NEP in LAMMPS, and an anneal on PET-MAD-S 1.6, 6 runs (98 to 102 atoms): 1,109 to 1,160 s each on 4 vCPUs (AMD EPYC).", "r²SCAN+rVV10 relaxation in VASP, 6 runs (98 to 102 atoms): 692 to 1,825 s each on 16 vCPUs (AMD EPYC).", "r²SCAN response to a field in VASP, 3 runs (98 to 102 atoms): 1,607 to 6,262 s each on 16 vCPUs (AMD EPYC).", "r²SCAN+rVV10 force constants in VASP, 2 runs (98 to 102 atoms): 465 to 671 s each on 16 vCPUs (AMD EPYC).", "r²SCAN+rVV10 elastic constants in VASP, 6 runs (98 to 102 atoms): 629 to 1,152 s each on 16 vCPUs (AMD EPYC, Intel Xeon).", "HSE06 levels in VASP, 4 runs (98 to 102 atoms): 165 to 233 s each on 16 vCPUs (AMD EPYC).", "r²SCAN optical spectrum in VASP, 4 runs (98 to 102 atoms): 310 to 736 s each on 16 vCPUs (AMD EPYC, Intel Xeon).", "r²SCAN response to a field in VASP, with no result: 7,593 s on 16 vCPUs (AMD EPYC)."]}